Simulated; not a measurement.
{"material": "amorphous Ta₀.₈Ba₀.₂O₂.₂ on SiGe₃", "family": "amorphous insulators on silicon, germanium and other cubic channels", "design": {"channel": "SiGe3", "host": "Ta", "guest": "Ba", "share": 0.2, "nitrogen": 0}, "what": "one cell of amorphous Ta₀.₈Ba₀.₂O₂.₂", "formula": "Ba6Ta24O66", "method": "Quenched from the melt with the learned potential PET-MAD, which also gave the vibrations, and relaxed with its cell in r²SCAN (our DFT code). The gap with vibrations is from one snapshot, so its difference from the gap at rest is noisy. A gap is at Γ. It passes over one filled level for every 20 anions, and up to as many empty ones that are spread over fewer than ten atoms. The optical permittivity is from r²SCAN in VASP.", "check_against_measurements": {"summary": "This method failed its check, against internal photoemission from one group on 12 channels and photoemission from seven groups on silicon. Between channels, a change in the insulator's conduction edge over the channel's valence edge was 0.68 eV off (root mean square), where 0.5 was allowed and predicting no change gives 0.70. A change of insulator was 0.69 eV off for electrons, against 0.64, and 0.87 for holes, against 0.92. Without silica, both were about twice as far off as predicting no change. Against internal photoemission, the conduction edges of insulators other than silica lay 0.5 eV too low on silicon, on average, and 0.5 eV too high on germanium. Barriers for holes were 0.7 eV too high on average, and Al₂O₃'s and HfO₂'s on silicon 0.9 to 2.3 eV too high. Nine of the alloy channels weren't compared, SiGe among them. The channel's gap, which the barrier for electrons subtracts, is unchecked, as are the density, the permittivity and the bonds.", "properties": {}}, "caveats": ["By our own rule, a cell is partly crystallised if its cations' strongest Bragg peak is over half a perfect crystal's. Glassy ones have 0.15 to 0.4 of it, and some lie between.", "The hybrid's gaps of these glasses can miss those of real films by about 2 eV either way. Silica's is 9.9 eV against a measured 8.9 (Afanas'ev and Stesmans, 2000)."], "quench_ps": 14.1, "partly_crystallised": false, "density_g_cm3": 7.019, "optical_permittivity_zz": 3.781, "gap_ev": {"r2scan": 3.995, "hse06": 5.063, "dielectric_dependent_pbe0": 5.963, "dielectric_dependent_pbe0_with_vibrations": 5.418}, "cations": {"Ba": {"anions_around": 7.667, "median_bond_angstrom": 2.792}, "Ta": {"anions_around": 5.5, "median_bond_angstrom": 1.954}}, "largest_force_left_ev_angstrom": 0.024, "structure_from_learned_potential": {"lattice_angstrom": [[11.449, 0.0, 0.0], [0.0, 11.449, 0.0], [0.0, 0.0, 11.449]], "sites_fractional": [["O", 0.3684, 0.371, 0.1011], ["O", 0.4401, 0.0308, 0.3526], ["Ba", 0.2204, 0.2719, 0.7655], ["Ta", 0.0138, 0.8119, 0.966], ["O", 0.5429, 0.7911, 0.3653], ["O", 0.648, 0.0352, 0.2828], ["O", 0.4312, 0.5847, 0.3779], ["O", 0.1713, 0.7768, 0.0396], ["Ta", 0.9874, 0.1335, 0.3209], ["Ta", 0.5758, 0.9578, 0.4154], ["O", 0.629, 0.391, 0.5399], ["Ta", 0.3335, 0.3251, 0.4523], ["O", 0.0207, 0.2773, 0.6286], ["Ba", 0.7807, 0.3823, 0.7853], ["O", 0.1843, 0.3961, 0.5089], ["O", 0.4364, 0.2229, 0.5413], ["Ta", 0.0251, 0.403, 0.4886], ["O", 0.0285, 0.3645, 0.8662], ["O", 0.5919, 0.4992, 0.739], ["O", 0.7755, 0.2302, 0.5681], ["Ta", 0.2768, 0.0321, 0.3342], ["O", 0.4034, 0.3981, 0.8633], ["O", 0.6202, 0.0618, 0.5385], ["Ta", 0.9749, 0.5882, 0.2165], ["Ta", 0.2015, 0.6999, 0.7567], ["O", 0.2527, 0.1911, 0.4029], ["Ba", 0.6592, 0.0023, 0.8143], ["O", 0.1843, 0.2476, 0.0028], ["O", 0.6865, 0.6082, 0.4197], ["O", 0.9532, 0.2727, 0.4144], ["O", 0.2354, 0.0667, 0.694], ["O", 0.5384, 0.198, 0.1222], ["Ba", 0.2922, 0.9982, 0.977], ["Ta", 0.4076, 0.7327, 0.4693], ["Ta", 0.7317, 0.7448, 0.3371], ["O", 0.7014, 0.7822, 0.1783], ["O", 0.7339, 0.0898, 0.0225], ["Ta", 0.7162, 0.754, 0.0163], ["O", 0.5969, 0.8267, 0.9496], ["O", 0.0153, 0.5004, 0.3552], ["Ta", 0.7211, 0.4483, 0.0942], ["Ta", 0.9343, 0.648, 0.6839], ["Ta", 0.2198, 0.2812, 0.1555], ["Ta", 0.3248, 0.9391, 0.6578], ["O", 0.8646, 0.1029, 0.2259], ["O", 0.4245, 0.1706, 0.9159], ["O", 0.9419, 0.4978, 0.5914], ["O", 0.1425, 0.5822, 0.8736], ["O", 0.9582, 0.0533, 0.4781], ["O", 0.8831, 0.1026, 0.7484], ["O", 0.0667, 0.2389, 0.2142], ["O", 0.4634, 0.3603, 0.3584], ["O", 0.736, 0.8761, 0.4286], ["O", 0.4482, 0.9697, 0.75], ["Ta", 0.2429, 0.7494, 0.1904], ["Ba", 0.058, 0.8291, 0.4579], ["O", 0.9059, 0.5817, 0.8391], ["O", 0.5667, 0.4835, 0.1734], ["Ta", 0.5988, 0.2247, 0.5797], ["O", 0.9012, 0.7836, 0.6146], ["O", 0.2657, 0.3996, 0.2881], ["O", 0.2936, 0.9083, 0.2028], ["O", 0.4594, 0.8878, 0.5328], ["O", 0.3419, 0.6213, 0.1652], ["O", 0.3492, 0.6297, 0.7885], ["O", 0.0371, 0.768, 0.8089], ["O", 0.0988, 0.7028, 0.2517], ["O", 0.2516, 0.9659, 0.4802], ["O", 0.6031, 0.2238, 0.7344], ["O", 0.744, 0.3015, 0.1784], ["O", 0.843, 0.8368, 0.9462], ["O", 0.2853, 0.7542, 0.3646], ["O", 0.1007, 0.6463, 0.6346], ["O", 0.6946, 0.5942, 0.9973], ["O", 0.2904, 0.1418, 0.1857], ["Ta", 0.6883, 0.1447, 0.1642], ["Ta", 0.4191, 0.4863, 0.2466], ["O", 0.2447, 0.8545, 0.792], ["O", 0.0593, 0.4833, 0.1115], ["O", 0.8904, 0.7157, 0.3225], ["Ta", 0.6397, 0.5511, 0.5675], ["O", 0.8157, 0.5373, 0.2033], ["Ta", 0.9145, 0.1571, 0.6024], ["Ta", 0.013, 0.5006, 0.9444], ["O", 0.4965, 0.6332, 0.5884], ["Ba", 0.9551, 0.1718, 0.9972], ["O", 0.0478, 0.9663, 0.9851], ["O", 0.2934, 0.7583, 0.6015], ["O", 0.9566, 0.6789, 0.0642], ["O", 0.6299, 0.3585, 0.969], ["Ta", 0.4774, 0.2952, 0.9952], ["O", 0.1019, 0.0165, 0.2983], ["O", 0.3687, 0.4193, 0.6131], ["O", 0.7654, 0.6021, 0.653], ["Ta", 0.4318, 0.4975, 0.7398], ["O", 0.8576, 0.4215, 0.0007]]}, "structure_after_r2scan": {"lattice_angstrom": [[11.771, -0.018, -0.265], [-0.018, 11.319, -0.092], [-0.265, -0.092, 11.056]], "sites_fractional": [["O", 0.3875, 0.3505, 0.1232], ["O", 0.4324, 0.0256, 0.3134], ["Ba", 0.2236, 0.2763, 0.7578], ["Ta", 0.9976, 0.7917, 0.971], ["O", 0.5363, 0.791, 0.3572], ["O", 0.6431, 0.0148, 0.2529], ["O", 0.4429, 0.585, 0.3895], ["O", 0.1441, 0.7248, 0.0342], ["Ta", 0.9825, 0.1413, 0.3107], ["Ta", 0.5634, 0.9621, 0.3945], ["O", 0.63, 0.4029, 0.5614], ["Ta", 0.3374, 0.3347, 0.459], ["O", 0.0185, 0.2715, 0.6317], ["Ba", 0.7821, 0.3924, 0.8075], ["O", 0.1813, 0.3797, 0.5169], ["O", 0.4324, 0.2386, 0.5621], ["Ta", 0.0257, 0.4041, 0.4992], ["O", 0.0131, 0.3518, 0.8612], ["O", 0.5888, 0.5142, 0.7618], ["O", 0.77, 0.2319, 0.5702], ["Ta", 0.2685, 0.0343, 0.3088], ["O", 0.4018, 0.4073, 0.8676], ["O", 0.6059, 0.0792, 0.5136], ["Ta", 0.9557, 0.5998, 0.2309], ["Ta", 0.2117, 0.7096, 0.7486], ["O", 0.2676, 0.1992, 0.3778], ["Ba", 0.6884, 0.9637, 0.7821], ["O", 0.1773, 0.3617, 0.025], ["O", 0.6885, 0.616, 0.4415], ["O", 0.946, 0.2782, 0.4127], ["O", 0.2509, 0.0763, 0.6678], ["O", 0.5348, 0.1507, 0.0741], ["Ba", 0.3984, 0.9664, 0.9844], ["Ta", 0.4156, 0.7349, 0.4688], ["Ta", 0.728, 0.7471, 0.3473], ["O", 0.6994, 0.7663, 0.1805], ["O", 0.7433, 0.0813, 0.9966], ["Ta", 0.734, 0.7344, 0.0138], ["O", 0.6141, 0.8164, 0.9494], ["O", 0.0119, 0.5071, 0.3677], ["Ta", 0.7179, 0.4275, 0.1048], ["Ta", 0.9489, 0.6541, 0.6976], ["Ta", 0.2185, 0.2967, 0.1734], ["Ta", 0.336, 0.9452, 0.6549], ["O", 0.8603, 0.1101, 0.2089], ["O", 0.3725, 0.18, 0.9055], ["O", 0.9505, 0.4972, 0.6121], ["O", 0.1713, 0.5532, 0.8346], ["O", 0.9514, 0.055, 0.4644], ["O", 0.8902, 0.0847, 0.7371], ["O", 0.0667, 0.2513, 0.2139], ["O", 0.4628, 0.3619, 0.3647], ["O", 0.7202, 0.8858, 0.4357], ["O", 0.4591, 0.9726, 0.7573], ["Ta", 0.2285, 0.7334, 0.1907], ["Ba", 0.0597, 0.8403, 0.4627], ["O", 0.9466, 0.585, 0.8726], ["O", 0.5688, 0.5016, 0.1801], ["Ta", 0.5981, 0.2341, 0.5864], ["O", 0.9009, 0.7795, 0.6157], ["O", 0.2654, 0.4153, 0.2961], ["O", 0.2712, 0.8945, 0.1847], ["O", 0.4588, 0.8999, 0.5255], ["O", 0.3357, 0.6113, 0.1629], ["O", 0.3622, 0.6565, 0.8065], ["O", 0.0561, 0.763, 0.8072], ["O", 0.0903, 0.7083, 0.2641], ["O", 0.2569, 0.9664, 0.457], ["O", 0.6141, 0.2126, 0.7442], ["O", 0.6962, 0.2866, 0.2014], ["O", 0.8381, 0.8028, 0.8987], ["O", 0.2892, 0.7435, 0.3621], ["O", 0.1033, 0.6591, 0.6214], ["O", 0.7118, 0.5734, 0.9921], ["O", 0.2649, 0.1408, 0.1501], ["Ta", 0.6874, 0.1281, 0.142], ["Ta", 0.431, 0.4908, 0.2462], ["O", 0.2514, 0.8693, 0.7898], ["O", 0.0281, 0.5171, 0.1071], ["O", 0.884, 0.7238, 0.3446], ["Ta", 0.6456, 0.5649, 0.5947], ["O", 0.8097, 0.5272, 0.2189], ["Ta", 0.9083, 0.1578, 0.5942], ["Ta", 0.0666, 0.4839, 0.9388], ["O", 0.5114, 0.6599, 0.6056], ["Ba", 0.9547, 0.1542, 0.9795], ["O", 0.0251, 0.9423, 0.0058], ["O", 0.2999, 0.7632, 0.6011], ["O", 0.9084, 0.7218, 0.0996], ["O", 0.6108, 0.3561, 0.9751], ["Ta", 0.4639, 0.2855, 0.9903], ["O", 0.0963, 0.0273, 0.2866], ["O", 0.3684, 0.4524, 0.61], ["O", 0.7764, 0.6037, 0.6867], ["Ta", 0.4327, 0.5186, 0.7528], ["O", 0.8371, 0.3608, 0.0294]]}, "run_times": ["r²SCAN and HSE06 on the channel's crystal in our DFT code (8 atoms): 227 s on 16 vCPUs (AMD EPYC).", "melt, quench and vibrations of the glass with PET-MAD, 6 runs (96 atoms): 2,279 to 2,693 s each on 4 vCPUs (AMD EPYC).", "r²SCAN relaxation of the glass in our DFT code, 6 runs (96 atoms): 522 to 779 s each on 16 vCPUs (AMD EPYC, Intel Xeon).", "levels of the glass in our DFT code, once with HSE06 and twice with dielectric-dependent PBE0, 6 runs (96 atoms): 203 to 395 s each on 16 vCPUs (AMD EPYC).", "melt and quench of the insulator on the channel with PET-MAD, 10 runs (216 atoms): 884 to 1,114 s each on 16 vCPUs (AMD EPYC, Intel Xeon).", "r²SCAN relaxation of the stack in our DFT code, 10 runs (216 atoms): 244 to 670 s each on 16 vCPUs (AMD EPYC, Intel Xeon)."]}